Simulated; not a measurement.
{"formula": "CeNiC2", "space_group": "Amm2", "property": "the elastic constants, and the bulk, shear and Young's moduli", "method": {"name": "small strains, starting from the crystal as relaxed in PBEsol", "program": "our DFT code", "run_in": "PBEsol", "as_run": ["Our DFT code strained the relaxed crystal, in PBEsol."], "in_general": "The cell is strained slightly along each independent direction, its atoms are relaxed, and the elastic constants are read from the stresses, in the ground state's own method and magnetic order. The moduli are Hill's means for a dense polycrystal at 0 K. They say how a perfect crystal gives at first, and nothing of when it yields or breaks. Our DFT code, VASP or ABINIT gives the forces and stresses, and our own scripts fit the constants to them. Outside our DFT code they also relax the atoms, and they correct VASP's stress for its cutoff."}, "notes": ["Our DFT code strained the relaxed crystal, in PBEsol."], "caution": "Some of these results are doubtful; see the notes after them.", "structure": {"cell": {"a": 3.776, "b": 4.499, "c": 5.907}, "sites": [["Ce", "2a", 0, 0, 0], ["Ni", "2b", 0.5, 0, 0.3981], ["C", "4e", 0.5, 0.1551, 0.7087]], "relaxed_in": "PBEsol", "starting_structure": "a calculated one from the Materials Project"}, "values": {"bulk_modulus_in_GPa": null, "shear_modulus_in_GPa": null, "Young's_modulus_in_GPa": null}, "notes_on_the_results": {"notes": ["Stiffness: no reliable result. A strain moves atoms by up to 0.11 Å, and the stresses aren't linear in the strain, so they give no reliable elastic constants. With strains of half the size, the fit gives a shear modulus of 52.2 GPa, against 67.1. An equal strain along every axis, which keeps the symmetry, gives a bulk modulus of 175 GPa, and the fitted constants give 177 for that strain.", "A linear fit to the stresses all the same gives, in GPa, C₁₁ = 205, C₁₂ = 83.9, C₁₃ = 125, C₂₂ = 349, C₂₃ = 178, C₃₃ = 262, C₄₄ = 116, C₅₅ = 38.8, C₆₆ = 69.0 (atoms relaxed under strains of about 2%, x along a and y in the plane of a and b). Hill's mean of those gives a bulk modulus of 170 GPa and a shear modulus of 67.1 GPa. These numbers may be far off, and don't count as results."]}, "run_times": {"this_calculation": ["Our DFT code, PBEsol relaxation in a fixed cell for the elastic constants, 15 runs (4 atoms, 20×20×20 k-mesh): from 33 s (4 steps) to 9.2 min (7 steps) on 16 vCPUs, summing to 48 min.", "Our DFT code, PBEsol single point for the elastic constants (4 atoms, 20×20×20 k-mesh): 32 s on 4 vCPUs (AMD EPYC).", "Together these used 13 vCPU-hours."]}}